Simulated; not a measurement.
{"formula": "SrB12H12", "space_group": "P31c", "property": "relaxed structure and formation energy", "method": {"name": "r²SCAN", "program": "dft", "known_error": "On compounds other than oxides and halides in our tests, it missed measured formation enthalpies by 0.06 eV per atom and volumes by 1.6% on average. Its competing phases and elements may have used one too. Put on one zero, their energies agreed within 0.13 meV per atom in nine of ten, but about one magnetic run in fifty ended in another state."}, "notes": ["A learned potential took the relaxation's first steps, and DFT finished it. No distortion of lower symmetry was looked for, except any that an order of spins or orbitals brings, so the crystal may be unstable against one.", "The hull is built from a list of measured and predicted phases of these elements, in the same method. Most of those were relaxed by a learned potential and then loosely by DFT, which in a few left the potential's cell as it was.", "The formation energy leaves out zero-point energy, which matters with so much hydrogen.", "A label such as B1 counts that element's sites, in the structure's order.", "Our list of phases has no other structure of this formula, so none was compared.", "The gap in r²SCAN is typically 20 to 30% too narrow, by our tests."], "structure": {"cell": {"a": 7.039, "c": 11.436}, "sites": [["Sr", "2b", "1/3", "2/3", -0.0002], ["B", "6c", 0.0724, 0.4723, 0.3441], ["B", "6c", 0.137, 0.7327, 0.4003], ["B", "6c", 0.1721, 0.5451, 0.4888], ["B", "6c", 0.2128, 0.7084, 0.2552], ["H", "6c", 0.0005, 0.7801, 0.9217], ["H", "6c", 0.0614, 0.4585, 0.573], ["H", "6c", 0.1119, 0.4466, 0.8207], ["H", "6c", 0.1266, 0.7392, 0.1727]], "relaxed_in": "r²SCAN", "before_relaxation": {"source": "a calculated one from the Materials Project", "space_group": "P31c", "cell": {"a": 7.038, "c": 11.436}, "sites": [["Sr", "2b", "1/3", "2/3", 0], ["B", "6c", 0.0722, 0.472, 0.344], ["B", "6c", 0.1368, 0.7326, 0.4003], ["B", "6c", 0.1722, 0.5449, 0.4888], ["B", "6c", 0.2127, 0.7084, 0.2553], ["H", "6c", 0.0009, 0.7802, 0.9218], ["H", "6c", 0.0615, 0.458, 0.5731], ["H", "6c", 0.1121, 0.4462, 0.8204], ["H", "6c", 0.1262, 0.7392, 0.1728]]}}, "values": {"formation_energy_eV_per_atom": -0.385, "energy_above_hull_meV_per_atom": 0, "cohesive_energy_eV_per_atom": 4.55, "band_gap_eV": 6.38, "gap_is_direct": false, "least_direct_gap_eV": 6.42, "density_g_per_cm3": 1.55, "volume_Å3_per_atom": 9.82, "magnetic_order": "none", "dimensions_of_bonding": 3, "is_polar": true, "nearest_neighbours_Å": {"B–H": 1.19, "Sr–H": 2.57}, "neighbours": {"Sr": "12 H at 2.57 to 2.97 Å [distorted SrH₁₂ icosahedron]", "B1, B2, B3 and B4": "1 H at 1.19 to 1.20 Å and 5 B at 1.77 to 1.78 Å", "H1 and H4": "1 B at 1.19 to 1.20 Å and 1 Sr at 2.65 to 2.97 Å", "H2 and H3": "1 B at 1.20 Å and 1 Sr at 2.57 to 2.60 Å"}, "shortest_distances_of_other_pairs_Å": {"Sr–B": 3.08}, "lowest_mixture_of_other_formulas": [{"formula": "B14H16", "space_group": "C2/c", "share_of_atoms": 0.654, "formation_energy_eV_per_atom": -0.108, "structure_is_by_analogy": true}, {"formula": "Sr(BH4)2", "space_group": "Fddd", "share_of_atoms": 0.18, "formation_energy_eV_per_atom": -0.427, "structure_is_by_analogy": true}, {"formula": "SrB6", "space_group": "Pm-3m", "share_of_atoms": 0.166, "formation_energy_eV_per_atom": -0.527, "structure_is_from": "the Materials Project"}], "energy_above_that_mixture_meV_per_atom": -150}, "notes_on_the_results": {"notes": ["The formation energy is relative to fcc Sr (ferromagnetic in r²SCAN, unlike the real metal; the moments lower it by about 8 meV per atom), α-rhombohedral B and H₂ molecules.", "The relaxed crystal is itself among the listed phases, one from the Materials Project, and the Materials Project or the COD lists a sample in its space group.", "No moments survive from a start with parallel spins.", "The band gap is indirect, from a point near k = (0.32, −0.16, 0.18) to Γ. The least direct gap lies at Γ. Here k is in the reciprocal axes of the conventional cell."]}, "run_times": {"relaxation_and_ground_state": ["The learned potential PET-MAD, first guess at the structure, which DFT may not use (50 atoms): 15 s on 4 vCPUs (AMD EPYC).", "r²SCAN single point, 2 runs (50 atoms): 13 s (32 k-points, spin-polarised) and 16 s (81 k-points) on 16 vCPUs (AMD EPYC).", "r²SCAN relaxation (50 atoms, 32 k-points, 5 steps): 19 s on 16 vCPUs (AMD EPYC).", "r²SCAN single point with band energies, 2 runs (50 atoms, 32 k-points): 9 s (bands at 21 k-points) and 13 s (bands at 25 k-points) on 16 vCPUs (AMD EPYC).", "Together these used 20 vCPU-minutes."]}}